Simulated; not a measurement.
{"material": "amorphous Ge₂₅As₁₀Se₆₅", "family": "selector and phase-change alloys", "design": {"base": "Se", "second": "As", "second_percent": 10, "third": "Ge", "third_percent": 25, "fourth": null, "fourth_percent": 0}, "nominal_atomic_percent": {"As": 10.0, "Ge": 25.0, "Se": 65.0}, "method": "One cell of this glass, which learned potentials quenched from the melt and DFT then relaxed. One cell's values scatter about the glass's. The melts were cooled under a load, which was chosen to bring six trial glasses near their measured densities. So fast a quench leaves more disorder than a real glass has, and the composition may really crystallise or unmix. VASP then calculated the cells in r²SCAN+rVV10 at one k-point, without spin. A cell counts as relaxed if no force is over 0.15 eV/Å. A learned potential proposes how the ions follow a strain or a field, and directions in which it slides are pinned. That can leave one cell's modulus a fifth too high. The moduli are Voigt's averages, an upper bound. Neighbours are counted within 0.4 Å of the sum of their covalent radii but not across four-membered rings, and their means are over the atoms. The mean bond length averages each kind of bond's median. The formation energy is from the elements' crystals and molecules, whose runs had their own cutoff and k-meshes, with no correction. The electrons' responses are plain r²SCAN's. The spectrum is of independent electrons on a finer mesh, with the empty bands raised by HSE06's shift. Tauc's line is fitted where α is 100,000 to 400,000 per cm. The index is at 1550 nm, from that spectrum alone. The index leaves out the defects' absorption, below the Tauc gap or under 0.25 eV in r²SCAN. A nearly gapless cell's index can be a fifth from the others'.", "check_against_measurements": {"summary": "Against measurements on chalcogenide films and glasses, this method's mean error, and its root-mean-square error in a change, were: density 3% low and 4% (32 cases, and 1 with no value); Young's modulus 14% low and 20% (32 cases); index 7% high and 11% (18 cases); dielectric constant κ 4% high and 24% (8 cases, and 2 with no value); Tauc gap 22% low and 29% (27 cases). Over amorphous materials of all sorts, they were 1% high and 2% for 50 bond lengths, and 1% high and 13% for 53 coordination numbers. Between like materials the Tauc gap did no better than predicting no change. There were too few cases to judge dielectric constant κ. No formation energy or thermal conductivity was compared.", "properties": {"density": {"bar": "met", "least_change_taken_as_resolved": "10%"}, "Young's modulus": {"bar": "missed, with an error in a change of 20%, against a bar of 13% and 44% for predicting no change", "least_change_taken_as_resolved": "22%"}, "refractive index": {"bar": "missed, with an error in a change of 11%, against a bar of 3.5% and 22% for predicting no change", "least_change_taken_as_resolved": "13%"}, "mean bond length": {"bar": "missed, with an error in a change of 2.7% among films, against a bar of 2% and 22% for predicting no change", "least_change_taken_as_resolved": "4%"}, "mean coordination number": {"bar": "missed, with an error in a change of 13% (15% among films), against a bar of 10% and 69% for predicting no change", "least_change_taken_as_resolved": "17%"}}, "failed": {"Tauc gap, between like materials": "an error in a change of 29%, against a bar of 9% and 24% for predicting no change"}}, "atoms_in_the_cell": {"As": 10, "Ge": 25, "Se": 65}, "density_g_per_cm3": 4.175, "youngs_modulus_gpa": 13.103, "mean_coordination": 2.58, "mean_bond_length_angstrom": 2.389, "formation_energy_ev_per_atom": -0.151, "static_dielectric_constant": 9.35, "refractive_index": 2.531, "tauc_gap_ev": 1.559, "bulk_modulus_gpa": 9.644, "shear_modulus_gpa": 5.144, "electronic_dielectric_constant": 6.266, "hse06_gap_between_levels_at_gamma_ev": 1.132, "failures": [], "structure_from_the_learned_potential": {"cubic_cell_side_angstrom": 14.57, "positions_angstrom": {"As": [[14.388, 12.245, 11.199], [6.462, 11.824, 6.506], [11.039, 13.545, 12.163], [0.48, 8.122, 5.938], [8.573, 2.688, 13.53], [4.211, 12.631, 13.629], [4.906, 9.175, 8.324], [5.151, 2.138, 7.866], [13.184, 13.621, 1.904], [6.584, 7.486, 13.152]], "Ge": [[3.133, 10.45, 7.072], [9.997, 7.114, 5.325], [3.387, 1.507, 10.299], [8.195, 5.6, 3.588], [13.698, 4.939, 0.818], [14.489, 8.427, 10.934], [1.838, 0.524, 3.698], [8.517, 1.582, 7.311], [0.947, 10.079, 13.415], [11.637, 7.741, 8.237], [11.934, 3.438, 12.347], [14.302, 5.119, 11.853], [4.155, 8.929, 0.137], [3.792, 7.124, 5.43], [4.117, 0.349, 1.781], [10.049, 12.805, 1.22], [10.856, 14.431, 7.001], [8.355, 13.59, 4.459], [9.404, 10.631, 12.809], [8.785, 8.04, 10.44], [13.81, 0.069, 5.162], [5.339, 1.435, 13.214], [4.778, 6.802, 3.106], [1.214, 5.787, 3.497], [10.538, 4.785, 1.043]], "Se": [[5.189, 10.423, 13.15], [12.179, 3.059, 0.24], [9.905, 6.38, 9.182], [7.104, 0.706, 5.605], [6.11, 13.815, 12.698], [1.829, 0.958, 1.368], [0.641, 13.013, 4.078], [1.905, 12.983, 10.175], [0.79, 6.343, 10.154], [2.925, 5.951, 1.872], [12.042, 5.773, 12.091], [8.415, 11.358, 0.277], [1.927, 9.727, 11.237], [7.255, 3.29, 8.297], [12.686, 9.35, 9.62], [0.93, 5.245, 13.906], [3.061, 1.717, 12.636], [10.218, 12.667, 5.565], [8.095, 5.823, 5.933], [6.69, 3.042, 12.102], [6.341, 9.429, 6.437], [6.189, 4.961, 2.605], [4.134, 0.58, 4.131], [2.201, 5.318, 5.581], [5.313, 0.374, 9.528], [8.863, 5.073, 13.95], [5.564, 8.818, 2.069], [4.124, 12.508, 6.587], [9.269, 7.689, 3.118], [4.69, 12.667, 1.406], [14.447, 3.948, 2.827], [0.398, 12.373, 13.552], [13.178, 6.297, 7.089], [9.736, 3.824, 3.047], [14.033, 10.251, 6.018], [6.859, 11.811, 4.132], [6.61, 7.126, 10.81], [5.583, 1.98, 0.923], [12.042, 6.606, 1.265], [10.585, 9.037, 6.525], [10.041, 2.31, 11.593], [9.325, 14.469, 8.816], [0.82, 1.819, 5.405], [9.722, 8.286, 12.63], [4.367, 6.939, 7.742], [11.303, 14.431, 14.5], [14.375, 7.711, 3.706], [11.834, 11.658, 2.275], [11.644, 11.305, 12.616], [13.987, 2.811, 11.362], [0.896, 11.073, 7.753], [13.142, 13.974, 7.35], [4.299, 6.906, 13.436], [7.965, 11.397, 11.079], [13.692, 8.566, 13.171], [11.78, 5.489, 5.356], [2.793, 9.267, 4.972], [13.026, 14.253, 11.046], [8.856, 14.525, 2.344], [3.781, 3.597, 9.26], [12.244, 0.652, 3.456], [8.904, 10.144, 9.32], [2.02, 9.583, 0.885], [1.467, 0.568, 9.292], [10.59, 2.121, 6.295]]}}, "structure_relaxed_by_dft": {"cubic_cell_side_angstrom": 14.52, "positions_angstrom": {"As": [[14.281, 12.393, 11.503], [6.593, 11.725, 6.498], [10.865, 13.816, 11.768], [0.58, 7.934, 5.85], [8.16, 3.277, 13.493], [4.119, 12.642, 13.738], [5.028, 9.009, 8.183], [5.224, 2.102, 7.814], [13.127, 13.742, 1.797], [6.73, 7.357, 12.939]], "Ge": [[3.287, 10.25, 6.906], [10.06, 7.105, 5.261], [3.304, 1.469, 10.223], [8.277, 5.463, 3.67], [13.646, 4.679, 0.777], [14.39, 8.561, 10.902], [1.935, 0.505, 4.048], [8.635, 1.564, 7.329], [1.002, 9.99, 13.464], [11.756, 7.811, 8.136], [11.71, 3.564, 12.349], [14.076, 5.24, 11.778], [4.209, 8.749, 0.056], [3.887, 6.989, 5.273], [4.119, 0.309, 1.938], [9.745, 12.963, 0.922], [10.97, 14.266, 7.196], [8.517, 13.599, 4.421], [9.139, 10.781, 12.653], [8.863, 8.077, 10.304], [13.796, 0.013, 5.407], [5.165, 1.435, 13.156], [4.849, 6.609, 2.985], [1.261, 5.568, 3.401], [10.399, 4.554, 1.01]], "Se": [[4.944, 10.447, 13.047], [12.25, 2.773, 0.114], [10.074, 6.438, 9.094], [7.274, 0.771, 5.551], [6.029, 13.787, 12.695], [1.806, 0.742, 1.652], [0.968, 12.964, 4.672], [1.78, 12.976, 10.237], [0.639, 6.469, 10.079], [2.996, 5.744, 1.774], [11.878, 5.928, 12.304], [8.137, 11.3, 0.2], [1.925, 9.758, 11.244], [7.317, 3.247, 8.315], [12.623, 9.492, 9.566], [0.888, 5.131, 13.745], [2.881, 1.593, 12.551], [10.412, 12.693, 5.495], [8.121, 5.928, 5.994], [6.262, 3.212, 12.024], [6.512, 9.328, 6.337], [6.262, 4.724, 2.744], [4.281, 0.711, 4.258], [2.291, 5.181, 5.488], [5.267, 0.343, 9.515], [8.294, 5.666, 13.901], [5.696, 8.604, 1.943], [4.222, 12.368, 6.575], [9.266, 7.579, 3.053], [4.783, 12.589, 1.532], [14.508, 3.691, 2.77], [0.543, 12.262, 13.81], [13.232, 6.241, 7.067], [9.916, 3.78, 3.359], [14.158, 10.108, 6.078], [7.028, 11.776, 4.141], [6.783, 6.942, 10.569], [5.405, 2.01, 0.903], [12.093, 6.324, 1.384], [10.729, 9.059, 6.38], [9.629, 2.842, 11.549], [9.208, 14.295, 8.809], [0.846, 1.924, 5.588], [9.7, 8.471, 12.505], [4.5, 6.778, 7.577], [10.028, 0.189, 13.845], [14.349, 7.49, 3.639], [11.592, 11.872, 1.842], [11.338, 11.555, 12.346], [13.559, 3.083, 10.924], [1.088, 10.488, 7.888], [13.155, 13.589, 7.665], [4.407, 6.756, 13.272], [7.656, 11.311, 10.858], [13.564, 8.672, 13.119], [11.76, 5.383, 5.35], [2.923, 9.14, 4.797], [13.234, 14.515, 11.745], [8.649, 0.073, 2.295], [3.776, 3.544, 9.134], [12.367, 0.651, 3.414], [8.867, 10.194, 9.184], [2.05, 9.161, 0.89], [1.371, 0.54, 9.24], [10.826, 2.055, 6.574]]}}, "run_times": ["melt and quench on a learned NEP in LAMMPS, and an anneal on PET-MAD-S 1.6, 6 runs (100 atoms): 809 to 1,262 s each on 4 vCPUs (AMD EPYC, Intel Xeon).", "r²SCAN+rVV10 relaxation in VASP, 6 runs (100 atoms): 317 to 2,302 s each on 16 vCPUs (AMD EPYC, Intel Xeon).", "r²SCAN response to a field in VASP, 4 runs (100 atoms): 1,606 to 3,094 s each on 16 vCPUs (AMD EPYC).", "r²SCAN+rVV10 force constants in VASP, 4 runs (100 atoms): 506 to 665 s each on 16 vCPUs (AMD EPYC, Intel Xeon).", "r²SCAN+rVV10 elastic constants in VASP, 6 runs (100 atoms): 760 to 1,190 s each on 16 vCPUs (AMD EPYC, Intel Xeon).", "HSE06 levels in VASP, 4 runs (100 atoms): 191 to 423 s each on 16 vCPUs (AMD EPYC, Intel Xeon).", "r²SCAN optical spectrum in VASP, 4 runs (100 atoms): 344 to 481 s each on 16 vCPUs (AMD EPYC, Intel Xeon)."]}